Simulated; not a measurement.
{"formula": "LiF", "space_group": "Fm-3m", "property": "the elastic constants, and the bulk, shear and Young's moduli", "method": {"name": "small strains, starting from the crystal as relaxed in MS2", "program": "VASP 6.6.1", "run_in": "MS2", "as_run": ["VASP strained the relaxed crystal, in MS2."], "in_general": "The cell is strained slightly along each independent direction, its atoms are relaxed, and the elastic constants are read from the stresses, in the ground state's own method and magnetic order. The moduli are Hill's means for a dense polycrystal at 0 K. They say how a perfect crystal gives at first, and nothing of when it yields or breaks. Our DFT code, VASP or ABINIT gives the forces and stresses, and our own scripts fit the constants to them. Outside our DFT code they also relax the atoms, and they correct VASP's stress for its cutoff."}, "notes": ["VASP strained the relaxed crystal, in MS2."], "values": {"bulk_modulus_in_GPa": 78, "shear_modulus_in_GPa": 55, "Young's_modulus_in_GPa": 134}, "structure": {"cell": {"a": 3.987}, "sites": [["Li", "4a", 0, 0, 0], ["F", "4b", 0.5, 0.5, 0.5]], "relaxed_in": "MS2", "starting_structure": "a measured one from the Crystallography Open Database"}, "notes_on_the_results": {"notes": ["Elastic constants in GPa (atoms relaxed under strains of about 1%): C₁₁ = 134, C₁₂ = 49.6, C₄₄ = 65.9.", "A polycrystal, by Hill's mean: bulk modulus 77.8 GPa, shear modulus 55.2 GPa, Young's modulus 134 GPa, Poisson's ratio 0.21."]}, "run_times": {"this_calculation": ["The learned potential PET-OMat, finite-difference Hessian to precondition DFT's relaxation, 2 runs (2 atoms): 1 s each on 4 vCPUs (Intel Xeon).", "VASP, MS2 relaxation in a fixed cell for the elastic constants, 2 runs (2 atoms, 10×10×10 k-mesh, 1 step): 29 to 32 s each on 4 vCPUs (AMD EPYC).", "Together these used 4.2 vCPU-minutes."]}}